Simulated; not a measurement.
{"formula": "FeNi12In3", "space_group": "P4/mmm", "property": "plasma frequency and Fermi velocity", "method": {"name": "r²SCAN", "program": "The DFT code and BoltzTraP2 26.3.1", "known_error": "In our tests on 28 metals, its plasma frequencies missed the measured ones by 13% in the median and were mostly too high, most of all in the magnets Fe and FeSn, at 1.7 and 2.6 times the measured."}, "notes": ["BoltzTraP2 interpolated the bands from 693 irreducible k-points. The sums over the Fermi surface are at 300 K, without spin–orbit coupling. The plasma frequency is Drude's, unscreened. All electrons are taken to have one mean free path λ, which isn't calculated. Correlations that make electrons heavier are left out.", "These are the figures of the magnetic order that is given, and can change much with that order.", "The remaining notes are on the crystal's structure and ground state.", "r²SCAN puts the magnetic metals Cr, Fe and Co too low in energy beside many of their compounds, so one that has been made can seem unstable, most of all where that element is among its competing phases.", "r²SCAN can give a metal moments that are too large, or that the real one lacks, and can choose the wrong order."], "values": {"plasma_frequency_eV": 3.96, "rms_fermi_velocity_1e5_m_per_s": 3.6, "resistivity_times_mean_free_path_1e-16_ohm_m2": 14.2, "lowest_plasma_frequency_eV": 3.34, "highest_plasma_frequency_eV": 4.24, "resistivity_times_mean_free_path_along_best_axis_1e-16_ohm_m2": 12.2, "resistivity_times_mean_free_path_along_worst_axis_1e-16_ohm_m2": 21.0, "spin_polarisation_of_current_percent": 47}, "structure": {"cell": {"a": 3.661, "c": 14.57}, "sites": [["Ni", "1a", 0, 0, 0], ["Ni", "1b", 0, 0, 0.5], ["Ni", "2g", 0, 0, 0.2439], ["Ni", "4i", 0, 0.5, 0.1124], ["Ni", "4i", 0, 0.5, 0.3714], ["Fe", "1c", 0.5, 0.5, 0], ["In", "1d", 0.5, 0.5, 0.5], ["In", "2h", 0.5, 0.5, 0.2428]], "relaxed_in": "r²SCAN", "starting_structure": "a guess, made by putting other elements into a known structure and scaling its cell"}, "ground_state": {"method": "r²SCAN", "program": "dft", "energy_above_hull_meV_per_atom": 56, "magnetic_order": "ferromagnetic"}, "notes_on_the_results": {"notes": ["The plasma frequency is 4.24 eV in the ab plane and 3.34 along c, with a root mean square of 3.96.", "The resistivity times λ is 12.2 × 10⁻¹⁶ Ω m² in the ab plane and 21.0 along c, with a harmonic mean of 14.2.", "The mean plasma frequency is 3.40 eV for the majority spin and 2.03 eV for the minority spin, which add in squares. In these sums the two spins have 0.13 and 0.44 states per eV and atom, with root-mean-square velocities of 6.56 and 2.09 × 10⁵ m/s. With one relaxation time, the current's spin polarisation is 47%, in favour of the majority spin."]}, "run_times": {"this_property": ["r²SCAN single point with band energies, 12 runs (16 atoms, 1,176 k-points, spin-polarised): from 33 s (bands at 56 k-points) to 2.5 min (bands at 275 k-points) on 16 vCPUs, summing to 15 min.", "BoltzTraP2, band interpolation and Boltzmann transport, 4 runs (16 atoms, 29 bands): from 11 s (56 irreducible k-points) to 20 s (693 irreducible k-points) on 4 vCPUs (AMD EPYC), summing to 59 s.", "Together these used 4.1 vCPU-hours."]}}